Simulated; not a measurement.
{"subject": "A step of wet etching: the Si–N bond of SiF₃–N(SiH₃)₂, attacked in water by OH⁻ with N(CH₃)₄⁺, with 3 further water molecules", "context": "The cluster is a free molecule that stands for one site of silicon nitride, with no lattice to hold it. The etchant is met in concentrated TMAH. Clusters and etchants are crossed systematically, so this needn't be a workable etch, and one step's rate isn't a film's etch rate.", "cluster_smiles": "F[Si:1](F)(F)[N:2]([SiH3])[SiH3]", "etchant_smiles": "[OH-:3].C[N+](C)(C)C", "numbered_atoms": "1 is the centre, 2 leaves it, and 3 or an atom like it attacks. Protons on N, O, S and halogens are free to move, so the names are of the starting forms.", "total_charge": 0, "method": {"search": "A learned potential (OrbMol-v2), with a correction for the solvent that we fitted to DFT, searched at random for the complexes, intermediates and saddles, with protons passing directly or by way of the other molecules. It kept only paths on which the named etchant breaks the named bond, though a water may bind the centre too, and which leave the cluster's other bonds whole. So an attack by another of the molecules, on another bond or on a capping group may be faster. Most of that search ran on a quicker network that we taught to copy the potential, which then refined the lowest. All structures are closed shells, so no path by way of radicals, or of the solid's own electrons and holes, was searched.", "structures_and_vibrations": "B3LYP-D4 in PySCF, in a C-PCM continuum of water with SMD's radii (but at least 2 Å for metals), then converged the lowest candidates, followed each saddle downhill to both its ends by relaxations in short steps, and gave the vibrations, by differences of its forces. Its basis is def2-SVP on H to F, and def2-TZVP on heavier atoms without the main groups' f functions, with diffuse functions on N, chalcogens and halogens. Every structure, vibration and energy here is from DFT or beyond. ", "energies": "Final energies are single points by PySCF, in the def2-TZVPD basis with density fitting, in SMD's continuum of water at 25 °C, with SMD18's radii for Br and I and at least 2 Å for each metal. Elements past Kr have def2's scalar-relativistic core potentials, and there is no other relativity, no spin–orbit coupling and no counterpoise correction. The second continuum is C-PCM, with 1.2 times the van der Waals radii (1.32 Å for H, and at least 2.4 Å for metals) and no surface tensions. The values in a vacuum are on the same structures. There most ions with two or more negative charges don't bind their last electrons, which only the basis holds in. CCSD(T) is a composite estimate of its basis limit in a vacuum, with ωB97M-V's solvation energy added: Hartree–Fock in quadruple zeta, MP2's correlation extrapolated from triple and quadruple zeta (both by PySCF), and Psi4's DLPNO-CCSD(T) less its local MP2 in triple zeta, with its normal cut-offs, but for a tight one on pairs and looser ones on triples. The bases are jun-cc-pV(n+d)Z for H, B to F and Al to Cl, cc-pwCVnZ for the d block, and aug-cc-pwCVnZ less its highest diffuse shell for the heavier p block, with core potentials from Cu on. The d block's outer cores and the heavier p block's d shells are correlated, and other cores are frozen. On 14 small reactions of ours, the local approximation was 0.014 eV (0.6% of their mean size) from canonical CCSD(T) on average, and at most 0.04 eV (3%), and bound every complex a little too weakly.", "charges_and_bond_orders": "Charges, Wiberg's bond orders (both in intrinsic atomic orbitals) and frontier levels are ωB97M-V's in SMD. Atoms are numbered by their lines in that point's own structure, and angles are in degrees.", "free_energies": "A free energy adds to each method's energy the zero-point and thermal terms of a rigid rotor and harmonic oscillator, with Grimme's free-rotor entropy for soft modes, at 1 mol/L. Each state is the lowest arrangement that was found for it, with no symmetry number or entropy of conformers, so values are for one bond. Changes of conformer and of hydrogen bonds, the moves of protons away from an intermediate's centre or within the reactants' and products' complexes, and a metal's uptake of water are all taken to be fast.", "barriers_and_rates": "The barrier is the largest rise in free energy along the path, from the separate reactants, their complex, or any intermediate that is reached before that rise's top. B3LYP-D4, with estimated thermal terms, judges which minima off the path are so reached. But where such a minimum seemed deep enough to raise the barrier, and its way in lay within about 30 kJ/mol of that top, ωB97M-V at 25 °C settles it for all methods. Every method's barrier is along the path that is lowest by ωB97M-V, which needn't be its own lowest. Rates are Eyring's, with no tunnelling or recrossing. The continuum is that of pure water at 25 °C at every temperature, which is a rough stand-in for a hot or concentrated bath, and its own entropy is counted in the energy. Bringing molecules together costs a gas's entropy here, so a barrier from the separate reactants probably grows too fast with temperature, by roughly 15 kJ/mol in 100 K, and these rates give no reliable activation energy."}, "known_errors": "These calculations missed their check against measurements, in every method. On 31 measured rates of molecules in water, ωB97M-V's barriers are 13 kJ/mol (17%) off on average, which is over a hundredfold in rate. It orders 49 of 53 clearly different pairs of molecules' rates rightly, but its differences are about as far off as the measured ones are large. Against 19 etch rates of Si, Ge and their compounds, each taken as one site's barrier, it's 27 kJ/mol (30%) off, and orders only 16 of 21 clear pairs rightly, so it doesn't predict selectivities. Its 22 activation energies are 30 kJ/mol (51%) too low on average. No molecule tested an oxidation, fluoride's attack on Si, or any bond of Si or Ge but Si–O, and nothing tested HfO₂, ZrO₂, a low-k film or any III–V compound but AlN. For Si–N bonds, ωB97M-V's barriers are 38 kJ/mol (40%) too low on average against six etch rates of silicon nitride, and they wrongly make it faster than silica in dilute HF. Water's own path also runs in such a bath, so a barrier above water's doesn't mean that this etchant slows the step. In our own tests, three new searches in place of the one, with an earlier and less thorough way of following them up, moved 102 barriers by 4 kJ/mol (6%) on average, 13 of them by over 10, and by at most 26. Converging and vibrating the structures again in a triple-zeta basis on every atom moved 21 smaller cases' barriers by 1.2 kJ/mol (1.4%) on average, and by at most 4. The forces leave out the grid's response. Adding it, on a finer grid, moved 34 structures' free energies by 0.3 kJ/mol on average (0.4% of a typical barrier), and by at most 3.", "separate_reactants": {"about": "The zero of every level is the cluster alone at 1 mol/L, and the etchant together with its waters at 1 mol/L, each in the continuum. That leaves out the coming together of C₄H₁₂N⁺ and OH⁻ from a dilute bath, whose free energy is +6 kJ/mol by ωB97M-V at 1 mol/L, from three waters round each.", "cluster": {"centre": "Si2", "centre's_charge": 2.08, "centre's_neighbours": [{"atoms": "Si2–N5", "group": "N(Si)(Si), which leaves", "length_ang": 1.675, "bond_order": 0.83, "charge": -1.36, "hydrogen_bonds_accepted": 0}, {"atoms": "Si2–F1", "group": "F", "length_ang": 1.591, "bond_order": 0.66, "charge": -0.56, "hydrogen_bonds_accepted": 0, "angle_from_the_leaving_atom": 114}, {"atoms": "Si2–F3", "group": "F", "length_ang": 1.592, "bond_order": 0.65, "charge": -0.56, "hydrogen_bonds_accepted": 0, "angle_from_the_leaving_atom": 110}, {"atoms": "Si2–F4", "group": "F", "length_ang": 1.592, "bond_order": 0.66, "charge": -0.56, "hydrogen_bonds_accepted": 0, "angle_from_the_leaving_atom": 114}], "highest_filled_eV": -10.519, "lowest_empty_eV": 0.73}, "etchant_with_its_waters": {"molecules": "C₄H₁₂N⁺ + OH⁻ + 3 H₂O", "highest_filled_eV": -9.823}}, "mechanism": "associative: the centre takes a new group, and the bond breaks afterwards", "lowest_path_found": [{"point": "the reactants' complex", "molecules": "Si₃H₆NF₃ + C₄H₁₂N⁺ + OH⁻ + 3 H₂O", "free_energy_at_25_C_kJ_per_mol": {"ωB97M-V": 23.8, "PBE0-D3(BJ)": 23.2, "r²SCAN-D4": 24.5, "LC-ωPBE-D3(BJ)": 23.9, "ωB97M-V in C-PCM": 31.2}, "energy_without_thermal_terms_by_ωB97M-V_kJ_per_mol": -25.1, "centre": "Si2", "centre's_charge": 2.06, "centre's_neighbours": [{"atoms": "Si2–N5", "group": "N(Si)(Si), which leaves", "length_ang": 1.674, "bond_order": 0.84, "charge": -1.35, "hydrogen_bonds_accepted": 0}, {"atoms": "Si2–F1", "group": "F", "length_ang": 1.594, "bond_order": 0.65, "charge": -0.55, "hydrogen_bonds_accepted": 0, "angle_from_the_leaving_atom": 114}, {"atoms": "Si2–F3", "group": "F", "length_ang": 1.592, "bond_order": 0.65, "charge": -0.55, "hydrogen_bonds_accepted": 0, "angle_from_the_leaving_atom": 110}, {"atoms": "Si2–F4", "group": "F", "length_ang": 1.59, "bond_order": 0.66, "charge": -0.56, "hydrogen_bonds_accepted": 0, "angle_from_the_leaving_atom": 115}], "imaginary_modes_counted_as_real_per_cm": ["44i", "4i"]}, {"point": "held point 1", "what": "No lower saddle was found for this part, in which Si2–O15 forms and H39 moves from O15 to O16. In its place this is the structure relaxed with Si2–O15 held apart, from which DFT falls to the bonded side when it's let go.", "force_left_on_that_bond_eV_per_ang": 0.07, "free_energy_at_25_C_kJ_per_mol": {"ωB97M-V": 27.4, "PBE0-D3(BJ)": 30.9, "r²SCAN-D4": 28.2, "LC-ωPBE-D3(BJ)": 30.7, "ωB97M-V in C-PCM": 29.1}, "energy_without_thermal_terms_by_ωB97M-V_kJ_per_mol": -27.5, "centre": "Si2", "centre's_charge": 2.05, "centre's_neighbours": [{"atoms": "Si2–N5", "group": "N(Si)(Si), which leaves", "length_ang": 1.677, "bond_order": 0.84, "charge": -1.35, "hydrogen_bonds_accepted": 0}, {"atoms": "Si2–F1", "group": "F", "length_ang": 1.59, "bond_order": 0.66, "charge": -0.56, "hydrogen_bonds_accepted": 0, "angle_from_the_leaving_atom": 116}, {"atoms": "Si2–F3", "group": "F", "length_ang": 1.597, "bond_order": 0.65, "charge": -0.57, "hydrogen_bonds_accepted": 0, "angle_from_the_leaving_atom": 111}, {"atoms": "Si2–F4", "group": "F", "length_ang": 1.59, "bond_order": 0.66, "charge": -0.56, "hydrogen_bonds_accepted": 0, "angle_from_the_leaving_atom": 114}, {"atoms": "Si2–O15", "group": "OH₂", "length_ang": 3.368, "bond_order": 0, "charge": -0.85, "hydrogen_bonds_accepted": 0, "angle_from_the_leaving_atom": 80}]}, {"point": "intermediate 1", "what": "an adduct", "molecules": "Si₃H₇NOF₃⁻ + C₄H₁₂N⁺ + 3 H₂O", "free_energy_at_25_C_kJ_per_mol": {"ωB97M-V": -87.3, "PBE0-D3(BJ)": -77.7, "r²SCAN-D4": -79.9, "LC-ωPBE-D3(BJ)": -84.4, "ωB97M-V in C-PCM": -97.3}, "energy_without_thermal_terms_by_ωB97M-V_kJ_per_mol": -167.2, "centre": "Si2", "centre's_charge": 1.94, "centre's_neighbours": [{"atoms": "Si2–N5", "group": "N(Si)(Si), which leaves", "length_ang": 1.753, "bond_order": 0.7, "charge": -1.33, "hydrogen_bonds_accepted": 0}, {"atoms": "Si2–F1", "group": "F", "length_ang": 1.716, "bond_order": 0.48, "charge": -0.64, "hydrogen_bonds_accepted": 0, "angle_from_the_leaving_atom": 91}, {"atoms": "Si2–F3", "group": "F", "length_ang": 1.727, "bond_order": 0.47, "charge": -0.64, "hydrogen_bonds_accepted": 0, "angle_from_the_leaving_atom": 91}, {"atoms": "Si2–F4", "group": "F", "length_ang": 1.649, "bond_order": 0.58, "charge": -0.61, "hydrogen_bonds_accepted": 0, "angle_from_the_leaving_atom": 118}, {"atoms": "Si2–O16", "group": "OH", "length_ang": 1.664, "bond_order": 0.71, "charge": -0.89, "hydrogen_bonds_accepted": 1, "angle_from_the_leaving_atom": 125}]}, {"point": "saddle 1", "what": "Between the two ends of its descents, Si2–N5 breaks, H37 moves from O14 to N5 and H38 moves from O16 to O14.", "unstable_mode_per_cm": "634i", "that_mode_mostly_changes": ["O14–H37", "N5–H37"], "free_energy_at_25_C_kJ_per_mol": {"ωB97M-V": -1.2, "PBE0-D3(BJ)": -0.8, "r²SCAN-D4": -9.3, "LC-ωPBE-D3(BJ)": -1.4, "ωB97M-V in C-PCM": -9.4}, "energy_without_thermal_terms_by_ωB97M-V_kJ_per_mol": -72.5, "centre": "Si2", "centre's_charge": 1.97, "centre's_neighbours": [{"atoms": "Si2–N5", "group": "NH(Si)(Si), which leaves", "length_ang": 1.973, "bond_order": 0.46, "charge": -1.19, "hydrogen_bonds_accepted": 0}, {"atoms": "Si2–F1", "group": "F", "length_ang": 1.639, "bond_order": 0.58, "charge": -0.58, "hydrogen_bonds_accepted": 0, "angle_from_the_leaving_atom": 88}, {"atoms": "Si2–F3", "group": "F", "length_ang": 1.678, "bond_order": 0.55, "charge": -0.63, "hydrogen_bonds_accepted": 0, "angle_from_the_leaving_atom": 176}, {"atoms": "Si2–F4", "group": "F", "length_ang": 1.642, "bond_order": 0.58, "charge": -0.59, "hydrogen_bonds_accepted": 0, "angle_from_the_leaving_atom": 88}, {"atoms": "Si2–O16", "group": "OH", "length_ang": 1.641, "bond_order": 0.76, "charge": -0.91, "hydrogen_bonds_accepted": 1, "angle_from_the_leaving_atom": 92}], "other_changing_bonds": [{"atoms": "N5–H37", "length_ang": 1.191, "bond_order": 0.53}, {"atoms": "O14–H37", "length_ang": 1.356, "bond_order": 0.31}]}, {"point": "the products' complex", "molecules": "SiH₂O₂F₃⁻ + C₄H₁₂N⁺ + Si₂H₇N + 2 H₂O", "free_energy_at_25_C_kJ_per_mol": {"ωB97M-V": -108.4, "PBE0-D3(BJ)": -98.0, "r²SCAN-D4": -103.9, "LC-ωPBE-D3(BJ)": -103.7, "ωB97M-V in C-PCM": -112.1}, "energy_without_thermal_terms_by_ωB97M-V_kJ_per_mol": -185.3, "centre": "Si2", "centre's_charge": 1.98, "centre's_neighbours": [{"atoms": "Si2–N5", "group": "NH(Si)(Si), which leaves", "length_ang": 3.983, "bond_order": 0, "charge": -1.17, "hydrogen_bonds_accepted": 1}, {"atoms": "Si2–F1", "group": "F", "length_ang": 1.646, "bond_order": 0.58, "charge": -0.61, "hydrogen_bonds_accepted": 0}, {"atoms": "Si2–F3", "group": "F", "length_ang": 1.704, "bond_order": 0.51, "charge": -0.66, "hydrogen_bonds_accepted": 0}, {"atoms": "Si2–F4", "group": "F", "length_ang": 1.744, "bond_order": 0.45, "charge": -0.61, "hydrogen_bonds_accepted": 2}, {"atoms": "Si2–O14", "group": "OH", "length_ang": 1.669, "bond_order": 0.7, "charge": -0.92, "hydrogen_bonds_accepted": 0}, {"atoms": "Si2–O15", "group": "OH", "length_ang": 1.654, "bond_order": 0.74, "charge": -0.94, "hydrogen_bonds_accepted": 0}], "imaginary_modes_counted_as_real_per_cm": ["8i"]}], "barrier": {"at_25_C_kJ_per_mol": {"ωB97M-V": 86.2, "PBE0-D3(BJ)": 76.9, "r²SCAN-D4": 70.6, "LC-ωPBE-D3(BJ)": 82.9, "ωB97M-V in C-PCM": 87.9}, "range_over_the_methods_kJ_per_mol": 17.3, "that_range_as_percent_of_ωB97M-V's_barrier": 20, "by_ωB97M-V_it_runs": "from intermediate 1 to saddle 1", "its_parts_by_ωB97M-V_kJ_per_mol": {"energy_in_a_vacuum": 51.9, "the_continuum": 42.7, "zero_point_energy": -11.4, "thermal_enthalpy": -2.8, "minus_T_times_entropy": 5.7}, "the_same_rise_by_the_structures'_B3LYP-D4_kJ_per_mol": 86.9}, "rates": [{"celsius": 25, "barrier_by_ωB97M-V_kJ_per_mol": 86.2, "log10_of_the_rate_per_second_with_1_mol_per_L_of_etchant_with_its_parts_together": {"ωB97M-V": -2.3, "PBE0-D3(BJ)": -0.7, "r²SCAN-D4": 0.4, "LC-ωPBE-D3(BJ)": -1.7, "ωB97M-V in C-PCM": -2.6}}, {"celsius": 80, "barrier_by_ωB97M-V_kJ_per_mol": 87.0, "log10_of_the_rate_per_second_with_1_mol_per_L_of_etchant_with_its_parts_together": {"ωB97M-V": 0.0, "PBE0-D3(BJ)": 1.4, "r²SCAN-D4": 2.3, "LC-ωPBE-D3(BJ)": 0.5, "ωB97M-V in C-PCM": -0.3}}], "another_path": {"mechanism": "associative: the centre takes a new group, and the bond breaks afterwards", "points": ["the reactants' complex", "held point 1", "intermediate 1", {"point": "saddle 2", "what": "Between the two ends of its descents, H37 moves from O8 to N5.", "unstable_mode_per_cm": "240i", "that_mode_mostly_changes": ["O8–H37", "N5–H37"], "free_energy_at_25_C_kJ_per_mol": {"ωB97M-V": 0.0, "PBE0-D3(BJ)": 0.9, "r²SCAN-D4": -8.2, "LC-ωPBE-D3(BJ)": -0.9, "ωB97M-V in C-PCM": -6.8}, "energy_without_thermal_terms_by_ωB97M-V_kJ_per_mol": -71.7, "centre": "Si2", "centre's_charge": 1.96, "centre's_neighbours": [{"atoms": "Si2–N5", "group": "NH(Si)(Si), which leaves", "length_ang": 1.961, "bond_order": 0.47, "charge": -1.17, "hydrogen_bonds_accepted": 0}, {"atoms": "Si2–F1", "group": "F", "length_ang": 1.649, "bond_order": 0.56, "charge": -0.58, "hydrogen_bonds_accepted": 0, "angle_from_the_leaving_atom": 86}, {"atoms": "Si2–F3", "group": "F", "length_ang": 1.681, "bond_order": 0.54, "charge": -0.63, "hydrogen_bonds_accepted": 0, "angle_from_the_leaving_atom": 171}, {"atoms": "Si2–F4", "group": "F", "length_ang": 1.644, "bond_order": 0.58, "charge": -0.59, "hydrogen_bonds_accepted": 0, "angle_from_the_leaving_atom": 87}, {"atoms": "Si2–O16", "group": "OH", "length_ang": 1.628, "bond_order": 0.78, "charge": -0.93, "hydrogen_bonds_accepted": 0, "angle_from_the_leaving_atom": 96}], "other_changing_bonds": [{"atoms": "N5–H37", "length_ang": 1.16, "bond_order": 0.58}, {"atoms": "O8–H37", "length_ang": 1.418, "bond_order": 0.27}]}, {"point": "intermediate 2", "what": "an adduct", "molecules": "Si₃H₈NOF₃ + C₄H₁₂N⁺ + OH⁻ + 2 H₂O", "free_energy_at_25_C_kJ_per_mol": {"ωB97M-V": -6.6, "PBE0-D3(BJ)": -3.2, "r²SCAN-D4": -10.5, "LC-ωPBE-D3(BJ)": -7.4, "ωB97M-V in C-PCM": -8.4}, "energy_without_thermal_terms_by_ωB97M-V_kJ_per_mol": -80.1, "centre": "Si2", "centre's_charge": 1.98, "centre's_neighbours": [{"atoms": "Si2–N5", "group": "NH(Si)(Si), which leaves", "length_ang": 2.086, "bond_order": 0.37, "charge": -1.11, "hydrogen_bonds_accepted": 0}, {"atoms": "Si2–F1", "group": "F", "length_ang": 1.633, "bond_order": 0.58, "charge": -0.58, "hydrogen_bonds_accepted": 0, "angle_from_the_leaving_atom": 86}, {"atoms": "Si2–F3", "group": "F", "length_ang": 1.665, "bond_order": 0.56, "charge": -0.63, "hydrogen_bonds_accepted": 0, "angle_from_the_leaving_atom": 174}, {"atoms": "Si2–F4", "group": "F", "length_ang": 1.634, "bond_order": 0.59, "charge": -0.58, "hydrogen_bonds_accepted": 0, "angle_from_the_leaving_atom": 85}, {"atoms": "Si2–O16", "group": "OH", "length_ang": 1.613, "bond_order": 0.84, "charge": -0.97, "hydrogen_bonds_accepted": 0, "angle_from_the_leaving_atom": 90}]}, {"point": "saddle 3", "what": "Between the two ends of its descents, Si2–N5 breaks and H38 moves from O16 to O14.", "unstable_mode_per_cm": "163i", "that_mode_mostly_changes": ["O14–H38", "O16–H38"], "free_energy_at_25_C_kJ_per_mol": {"ωB97M-V": -10.0, "PBE0-D3(BJ)": -7.0, "r²SCAN-D4": -15.0, "LC-ωPBE-D3(BJ)": -10.2, "ωB97M-V in C-PCM": -9.7}, "energy_without_thermal_terms_by_ωB97M-V_kJ_per_mol": -79.7, "note": "By ωB97M-V, with the thermal terms, it lies under a neighbouring minimum, and so is no barrier from that side.", "centre": "Si2", "centre's_charge": 1.98, "centre's_neighbours": [{"atoms": "Si2–N5", "group": "NH(Si)(Si), which leaves", "length_ang": 2.173, "bond_order": 0.32, "charge": -1.12, "hydrogen_bonds_accepted": 0}, {"atoms": "Si2–F1", "group": "F", "length_ang": 1.63, "bond_order": 0.58, "charge": -0.58, "hydrogen_bonds_accepted": 0, "angle_from_the_leaving_atom": 84}, {"atoms": "Si2–F3", "group": "F", "length_ang": 1.66, "bond_order": 0.56, "charge": -0.62, "hydrogen_bonds_accepted": 0, "angle_from_the_leaving_atom": 173}, {"atoms": "Si2–F4", "group": "F", "length_ang": 1.63, "bond_order": 0.59, "charge": -0.58, "hydrogen_bonds_accepted": 0, "angle_from_the_leaving_atom": 83}, {"atoms": "Si2–O16", "group": "OH", "length_ang": 1.6, "bond_order": 0.88, "charge": -0.99, "hydrogen_bonds_accepted": 0, "angle_from_the_leaving_atom": 89}], "other_changing_bonds": [{"atoms": "O14–H38", "length_ang": 1.349, "bond_order": 0.31}, {"atoms": "O16–H38", "length_ang": 1.101, "bond_order": 0.54}]}, "the products' complex"], "barrier_at_25_C_kJ_per_mol": {"ωB97M-V": 87.3, "PBE0-D3(BJ)": 78.6, "r²SCAN-D4": 71.7, "LC-ωPBE-D3(BJ)": 83.4, "ωB97M-V in C-PCM": 90.5}}, "net_reaction": {"about": "That bond's reaction with the neutral reagent, between separate molecules in the continuum with no explicit water, each at 1 mol/L but for water, which is pure. Against eight measured equilibria, ωB97M-V's net reactions are 28 kJ/mol (109%) too favourable for the four in which HF replaces a borate's OH, and 6 (47%) off on average for the rest.", "smiles": "F[Si](F)(F)N([SiH3])[SiH3] + O >> O[Si](F)(F)F + [SiH3]N[SiH3]", "free_energy_at_25_C_kJ_per_mol": {"ωB97M-V": -38.2, "PBE0-D3(BJ)": -36.5, "r²SCAN-D4": -42.2, "LC-ωPBE-D3(BJ)": -33.6, "CCSD(T)": -39.1, "ωB97M-V in C-PCM": -42.2}, "energy_without_thermal_terms_by_ωB97M-V_kJ_per_mol": -18.8}, "other_saddles_or_held_points": {"about": "These are the structures' own B3LYP-D4 energies, with no thermal terms, above the reactants' complex. None is on the paths above.", "list": [{"between": ["intermediate 1", "an adduct"], "is_a_saddle": true, "energy_kJ_per_mol": -88.5, "changing_bonds_ang": ["Si–O 2.44"]}, {"between": ["the products' complex", "an adduct"], "is_a_saddle": true, "energy_kJ_per_mol": -38.2, "changing_bonds_ang": ["Si–N 1.97", "N–H 1.25", "O–H 1.09", "O–H 1.36", "O–H 1.28"]}]}, "starts_in_the_search": 7500, "series": ["Si–N(SiH₃)₂, with NH₂ or F on the centre, in which what changes is the number of F groups on the centre", "SiF₃ bound to N, in which what changes is the group that leaves", "SiF₃ bound to SiH₃ through a bridge, in which what changes is the bridge", "SiF₃–N(SiH₃)₂ with each etchant"], "structures_ang": {"the separate cluster": ["F -1.927 -1.935 0.408", "Si -1.650 -0.385 0.175", "F -2.467 0.034 -1.125", "F -2.358 0.335 1.406", "N -0.030 0.000 -0.006", "Si 1.137 -0.373 1.275", "Si 0.601 0.782 -1.466", "H 1.771 0.876 1.752", "H 2.174 -1.291 0.753", "H 0.373 -1.018 2.368", "H 2.046 0.982 -1.212", "H 0.401 -0.089 -2.646", "H -0.073 2.082 -1.682"], "the reactants' complex": ["F 2.808 -0.047 -0.652", "Si 2.646 -1.611 -0.914", "F 1.751 -1.766 -2.222", "F 4.105 -2.096 -1.318", "N 1.958 -2.440 0.368", "Si 0.587 -3.548 0.165", "Si 2.615 -2.288 2.009", "O 1.770 1.991 -2.738", "C -0.119 0.736 0.443", "N -1.345 0.746 1.306", "C -1.195 1.791 2.370", "C -1.516 -0.599 1.944", "C -2.549 1.056 0.466", "O -0.843 1.862 -2.939", "O -1.171 3.950 -1.402", "O -1.241 -0.720 -2.771", "H -0.538 -2.852 -0.494", "H 0.991 -4.724 -0.638", "H 0.214 -3.963 1.536", "H 2.996 -3.626 2.512", "H 1.600 -1.688 2.901", "H 3.805 -1.412 1.909", "H 1.994 1.457 -1.962", "H -0.248 -0.029 -0.329", "H -0.010 1.723 -0.020", "H 0.744 0.510 1.077", "H -1.066 2.765 1.885", "H -0.316 1.544 2.977", "H -2.100 1.788 2.990", "H -2.400 -0.567 2.593", "H -0.617 -0.825 2.528", "H -1.654 -1.342 1.151", "H -2.636 0.288 -0.310", "H -3.433 1.051 1.114", "H -2.410 2.043 0.011", "H -1.047 3.145 -2.011", "H 0.760 1.928 -2.819", "H -1.080 0.282 -2.834", "H -0.358 4.465 -1.505", "H -0.381 -1.095 -2.532", "H -1.070 2.116 -3.845"], "held point 1": ["F 1.744 -1.037 0.367", "Si 2.676 0.174 0.806", "F 3.577 -0.451 1.968", "F 3.668 0.452 -0.405", "N 1.878 1.544 1.352", "Si 1.719 3.064 0.455", "Si 1.187 1.574 2.987", "O 3.553 -1.862 -2.591", "C -1.601 -1.112 1.330", "N -2.421 -0.289 0.382", "C -1.834 1.086 0.284", "C -3.829 -0.199 0.886", "C -2.413 -0.929 -0.973", "O 0.080 -3.492 -1.311", "O 1.003 1.015 -1.993", "O 0.966 -1.492 -2.733", "H 1.983 4.145 1.437", "H 2.716 3.111 -0.631", "H 0.347 3.236 -0.065", "H 2.133 2.198 3.938", "H 0.905 0.178 3.390", "H -0.058 2.371 2.930", "H 3.880 -1.093 -2.104", "H -1.616 -0.628 2.313", "H -2.039 -2.115 1.388", "H -0.576 -1.163 0.947", "H -2.436 1.674 -0.418", "H -1.850 1.545 1.279", "H -0.805 0.996 -0.079", "H -3.814 0.268 1.878", "H -4.242 -1.213 0.947", "H -4.411 0.410 0.185", "H -1.379 -0.972 -1.333", "H -3.028 -0.320 -1.647", "H -2.828 -1.939 -0.884", "H 0.424 -2.722 -1.882", "H 0.770 -4.167 -1.366", "H 1.785 1.388 -2.422", "H 0.982 0.046 -2.299", "H 0.657 -1.565 -3.647", "H 2.550 -1.713 -2.664"], "intermediate 1": ["F 2.193 0.019 -2.488", "Si 2.300 -1.051 -1.152", "F 2.443 -2.178 0.150", "F 3.493 -1.871 -1.942", "N 2.764 0.265 -0.091", "Si 3.150 -0.088 1.573", "Si 2.941 1.865 -0.762", "O -2.894 -2.318 -1.354", "C -1.367 1.287 -0.441", "N -1.445 1.191 1.053", "C -1.270 -0.239 1.468", "C -2.781 1.687 1.516", "C -0.362 2.024 1.666", "O -1.280 -0.921 -3.094", "O -0.717 -3.383 -0.047", "O 0.734 -1.532 -1.442", "H 3.502 1.198 2.231", "H 2.010 -0.651 2.336", "H 4.325 -0.981 1.732", "H 3.340 2.773 0.346", "H 1.682 2.414 -1.321", "H 4.006 1.959 -1.792", "H -2.395 -1.823 -2.051", "H -0.392 0.908 -0.762", "H -2.170 0.678 -0.870", "H -1.485 2.338 -0.729", "H -1.333 -0.294 2.561", "H -2.065 -0.835 1.005", "H -0.289 -0.583 1.123", "H -3.560 1.064 1.061", "H -2.821 1.611 2.609", "H -2.893 2.731 1.201", "H -0.428 1.936 2.757", "H -0.502 3.066 1.354", "H 0.602 1.648 1.311", "H -0.464 -1.097 -2.554", "H -1.561 -3.055 -0.445", "H -0.798 -3.200 0.901", "H 0.344 -2.214 -0.845", "H -3.424 -2.970 -1.836", "H -1.132 -1.378 -3.935"], "saddle 1": ["F 0.151 -1.300 -1.833", "Si -0.924 -2.096 -0.887", "F 0.241 -3.238 -0.497", "F -1.799 -3.260 -1.645", "N -2.293 -0.801 -1.470", "Si -3.946 -1.474 -1.525", "Si -1.879 0.189 -2.893", "O 0.158 -1.134 3.130", "C 2.701 -0.595 0.318", "N 2.593 0.900 0.360", "C 2.722 1.370 1.777", "C 3.689 1.503 -0.467", "C 1.264 1.324 -0.190", "O -2.376 0.610 0.635", "O -0.918 1.430 2.717", "O -1.154 -1.700 0.690", "H -4.894 -0.342 -1.398", "H -4.134 -2.394 -0.385", "H -4.184 -2.158 -2.814", "H -0.869 1.200 -2.529", "H -3.127 0.879 -3.310", "H -1.423 -0.659 -4.015", "H -1.482 1.161 1.931", "H 2.606 -0.922 -0.723", "H 1.893 -1.017 0.925", "H 3.677 -0.883 0.726", "H 1.919 0.916 2.367", "H 2.636 2.463 1.790", "H 3.701 1.058 2.160", "H 4.653 1.186 -0.051", "H 3.582 1.148 -1.498", "H 3.595 2.594 -0.426", "H 1.194 0.987 -1.229", "H 0.474 0.863 0.410", "H 1.199 2.417 -0.134", "H -0.172 -1.515 2.292", "H -2.357 -0.045 -0.552", "H -1.690 -0.867 0.855", "H -1.551 1.700 3.398", "H -3.302 0.711 0.900", "H -0.173 -0.208 3.087"], "the products' complex": ["F -0.077 3.641 0.985", "Si -1.106 2.886 -0.055", "F -1.400 4.377 -0.824", "F -0.705 1.393 0.753", "N -1.944 -0.985 -0.474", "Si -1.672 -2.550 0.225", "Si -2.554 -0.646 -2.064", "O -3.672 0.407 1.526", "C 2.940 0.990 -0.200", "N 2.587 -0.467 -0.179", "C 3.842 -1.286 -0.223", "C 1.737 -0.793 -1.371", "C 1.830 -0.780 1.077", "O -0.478 2.213 -1.447", "O -2.700 2.766 0.368", "O -1.377 0.349 3.188", "H -0.507 -3.271 -0.356", "H -1.427 -2.381 1.678", "H -2.879 -3.382 0.002", "H -1.484 -0.531 -3.089", "H -3.333 0.615 -2.063", "H -3.438 -1.778 -2.439", "H -3.288 -0.157 0.823", "H 2.013 1.572 -0.166", "H 3.490 1.201 -1.125", "H 3.563 1.209 0.675", "H 4.450 -1.039 0.655", "H 3.565 -2.347 -0.210", "H 4.384 -1.043 -1.145", "H 1.476 -1.856 -1.332", "H 2.310 -0.571 -2.278", "H 0.833 -0.177 -1.331", "H 1.591 -1.850 1.079", "H 0.916 -0.178 1.088", "H 2.464 -0.531 1.936", "H -2.994 1.940 0.815", "H -0.527 2.803 -2.213", "H -1.071 -0.572 3.188", "H -3.019 0.325 2.255", "H -1.002 0.732 2.368", "H -1.334 -0.247 -0.099"], "saddle 2": ["F -1.032 0.522 -1.693", "Si -0.869 -1.110 -1.522", "F 0.446 -1.061 -2.569", "F -1.639 -2.121 -2.566", "N -2.552 -1.041 -0.517", "Si -3.261 -2.645 -0.160", "Si -3.760 0.080 -1.226", "O -2.081 0.076 1.757", "C 3.302 -0.054 -0.789", "N 2.895 1.124 0.046", "C 2.065 0.656 1.204", "C 4.120 1.819 0.559", "C 2.097 2.075 -0.794", "O -0.545 -1.906 2.291", "O -1.094 2.354 0.819", "O 0.023 -1.740 -0.315", "H -2.185 -3.644 -0.006", "H -4.171 -3.034 -1.261", "H -4.032 -2.528 1.098", "H -3.500 1.457 -0.771", "H -5.093 -0.353 -0.736", "H -3.734 -0.016 -2.700", "H -1.485 1.515 1.208", "H 3.929 0.307 -1.613", "H 2.397 -0.533 -1.179", "H 3.865 -0.750 -0.157", "H 1.771 1.530 1.796", "H 2.671 -0.030 1.808", "H 1.182 0.141 0.814", "H 4.698 1.107 1.159", "H 4.709 2.166 -0.298", "H 3.804 2.670 1.175", "H 2.716 2.394 -1.640", "H 1.199 1.558 -1.149", "H 1.819 2.936 -0.175", "H -1.198 -1.124 2.224", "H -2.333 -0.547 0.509", "H -0.274 -1.855 0.626", "H -0.886 2.103 -0.093", "H -1.065 -2.659 2.607", "H -2.920 0.163 2.232"], "intermediate 2": ["F -0.038 -1.711 -1.793", "Si -0.496 -2.592 -0.496", "F 0.796 -3.629 -0.670", "F -1.555 -3.787 -0.839", "N -2.187 -1.371 -0.469", "Si -3.603 -2.167 0.304", "Si -2.572 -0.561 -2.024", "O -2.320 2.002 0.656", "C 3.056 2.360 0.286", "N 2.455 1.168 -0.395", "C 3.042 1.026 -1.767", "C 2.752 -0.067 0.403", "C 0.971 1.350 -0.504", "O -1.300 -0.109 1.922", "O 0.576 1.125 3.343", "O -0.127 -2.126 1.004", "H -4.476 -1.101 0.845", "H -3.136 -3.043 1.395", "H -4.324 -2.923 -0.740", "H -1.605 0.520 -2.278", "H -3.939 0.003 -1.904", "H -2.565 -1.584 -3.089", "H -0.128 0.676 2.782", "H 2.615 2.449 1.286", "H 2.832 3.252 -0.311", "H 4.140 2.210 0.359", "H 2.591 0.150 -2.248", "H 4.126 0.893 -1.670", "H 2.816 1.934 -2.338", "H 3.840 -0.174 0.483", "H 2.301 0.043 1.395", "H 2.320 -0.928 -0.117", "H 0.554 1.433 0.504", "H 0.774 2.263 -1.078", "H 0.553 0.479 -1.017", "H -1.948 1.218 1.161", "H -1.909 -0.644 0.229", "H -0.610 -1.303 1.443", "H 0.933 1.826 2.780", "H -1.941 -0.372 2.598", "H -3.265 1.811 0.570"], "saddle 3": ["F -0.073 -1.703 -1.789", "Si -0.474 -2.606 -0.493", "F 0.833 -3.611 -0.684", "F -1.528 -3.797 -0.845", "N -2.268 -1.379 -0.468", "Si -3.642 -2.231 0.300", "Si -2.649 -0.572 -2.016", "O -2.436 1.928 0.820", "C 3.001 2.385 0.279", "N 2.419 1.181 -0.398", "C 3.011 1.042 -1.768", "C 2.733 -0.045 0.406", "C 0.933 1.340 -0.512", "O -1.291 -0.194 1.998", "O 0.557 1.162 3.360", "O -0.153 -2.117 0.996", "H -4.569 -1.217 0.853", "H -3.144 -3.096 1.387", "H -4.331 -3.014 -0.747", "H -1.703 0.536 -2.238", "H -4.032 -0.038 -1.933", "H -2.593 -1.579 -3.095", "H -0.135 0.663 2.831", "H 2.561 2.469 1.279", "H 2.761 3.271 -0.320", "H 4.088 2.253 0.350", "H 2.574 0.158 -2.247", "H 4.097 0.926 -1.669", "H 2.774 1.945 -2.343", "H 3.822 -0.136 0.490", "H 2.277 0.063 1.397", "H 2.315 -0.915 -0.110", "H 0.512 1.422 0.495", "H 0.724 2.247 -1.091", "H 0.529 0.461 -1.022", "H -1.987 1.155 1.268", "H -1.987 -0.658 0.224", "H -0.665 -1.270 1.478", "H 0.864 1.862 2.766", "H -1.913 -0.505 2.672", "H -1.812 2.213 0.137"]}, "run_times": ["search by a learned potential (OrbMol-v2) plus a model of solvation (41 atoms): 993 s on 32 vCPUs (Intel Xeon).", "convergence of saddles, with the descents to their ends, by B3LYP-D4 in C-PCM water, in PySCF, 6 runs (41 atoms): 1,063 to 2,259 s each on 16 vCPUs (AMD EPYC).", "relaxation of the lowest candidates by B3LYP-D4 in C-PCM water, in PySCF, 4 runs (41 atoms): 1,392 to 2,579 s each on 16 vCPUs (AMD EPYC, Intel Xeon).", "vibrations by B3LYP-D4 in C-PCM water, in PySCF, 16 runs (41 atoms): 885 to 1,515 s each on 32 vCPUs (AMD EPYC, Intel Xeon).", "def2-TZVPD single points in PySCF, in four functionals in SMD water, and in ωB97M-V also in C-PCM and a vacuum, 9 runs (41 atoms): 1,267 to 2,579 s each on 8 vCPUs (AMD EPYC, Intel Xeon).", "search by a learned potential (OrbMol-v2) plus a model of solvation, 2 runs (13 to 28 atoms): 105 to 2,044 s each on 16 vCPUs (AMD EPYC).", "relaxation of the lowest candidates by B3LYP-D4 in C-PCM water, in PySCF, 4 runs (3 to 13 atoms): 16 to 225 s each on 4 vCPUs (AMD EPYC).", "vibrations by B3LYP-D4 in C-PCM water, in PySCF, 2 runs (13 to 28 atoms): 154 to 659 s each on 16 vCPUs (AMD EPYC, Intel Xeon).", "relaxation of the lowest candidates by B3LYP-D4 in C-PCM water, in PySCF (28 atoms): 419 s on 8 vCPUs (AMD EPYC).", "search by a learned potential (OrbMol-v2) plus a model of solvation, 3 runs (3 to 10 atoms): 10 to 133 s each on 4 vCPUs (AMD EPYC).", "vibrations by B3LYP-D4 in C-PCM water, in PySCF, 3 runs (3 to 10 atoms): 7 to 86 s each on 4 vCPUs (AMD EPYC).", "def2-TZVPD single points in PySCF, in four functionals in SMD water, and in ωB97M-V also in C-PCM and a vacuum, 5 runs (3 to 28 atoms): 18 to 758 s each on 4 vCPUs (AMD EPYC)."]}